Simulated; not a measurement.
{"formula": "LiNbO2", "space_group": "R3m", "property": "effective masses", "method": {"name": "r²SCAN without spin–orbit coupling or phonons, as the bare bands' conductivity masses, averaged over each edge's carriers at 300 K", "program": "The DFT code and BoltzTraP2 26.3.1", "known_error": "In our tests against HSE06 with spin–orbit coupling, r²SCAN's mean masses were 8% off for the electrons of 12 semiconductors and 13% off for the holes of nine, which were mostly too light."}, "notes": ["A carrier's mass is the harmonic mean over directions.", "The distance to the next band is the least at one k-point, among the states within 0.1 eV of the edge.", "Coordinates of k are in the reciprocal axes of the conventional cell.", "The remaining notes are on the crystal's structure and ground state.", "The gap in r²SCAN is typically 20 to 30% too narrow, by our tests."], "structure": {"cell": {"a": 2.896, "c": 15.904}, "sites": [["Li", "3a", 0, 0, 0], ["Nb", "3a", 0, 0, 0.1717], ["O", "3a", 0, 0, 0.4216], ["O", "3a", 0, 0, 0.5889]], "relaxed_in": "r²SCAN", "starting_structure": "a calculated one from the Alexandria database"}, "values": {"electron_mass_mₑ": 2.9, "electron_masses_by_direction_mₑ": {"in the ab plane": 2.4, "along c": 5.3}, "electron_density_of_states_mass_mₑ": 10, "effective_density_of_conduction_states_at_300_K_per_cm3": 8.1e+20, "conduction_bottom_at": "zone-boundary point k = (0, 0, 1.5)", "distance_to_the_next_conduction_band_eV": 0.0, "hole_mass_mₑ": 0.72, "hole_masses_by_direction_mₑ": {"in the ab plane": 0.58, "along c": 1.4}, "hole_density_of_states_mass_mₑ": 0.76, "effective_density_of_valence_states_at_300_K_per_cm3": 1.7e+19, "valence_top_at": "zone-boundary point k = (0, 0, 1.5)", "distance_to_the_next_valence_band_eV": "over 3"}, "ground_state": {"method": "r²SCAN", "program": "dft", "energy_above_hull_meV_per_atom": 26, "magnetic_order": "none"}, "notes_on_the_results": {"notes": ["Two bands meet at the conduction bottom.", "Holes, whose edge lies at the zone-boundary point k = (0, 0, 1.5): 0.58 mₑ in the ab plane and 1.45 along c, with a harmonic mean of 0.72. Their density-of-states mass, with all bands and valleys, is 0.76 mₑ. At the edge's own wavevector, the next band lies 4.43 eV lower. Among the states within 0.1 eV of the edge, that vertical distance falls to about 4.30 eV.", "The remaining notes are on the crystal's structure and ground state.", "The crystal lies 26 meV per atom above another structure of this formula, a measured one (COD 1008671) in space group P6_3/mmc."]}, "run_times": {"this_property": ["r²SCAN single point with band energies, 5 runs (4 atoms, 256 k-points): from 6 s (bands at 261 k-points) to 10 s (bands at 320 k-points) on 4 vCPUs (AMD EPYC), summing to 38 s.", "BoltzTraP2, band interpolation and Boltzmann transport (4 atoms, 3 bands, 652 irreducible k-points): 19 s on 4 vCPUs (Intel Xeon).", "Together these used 3.8 vCPU-minutes."]}}